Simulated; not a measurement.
{"formula": "BaCeNi2As2", "space_group": "P-3m1", "property": "band gap", "method": {"name": "HSE06, without phonons or spin–orbit coupling", "program": "dft", "known_error": "In our tests HSE06 closed several narrow gaps, of up to 0.3 eV, and an optical one of 0.75 eV. A zero can also be false where the real crystal has a lower symmetry."}, "notes": ["The run keeps the crystal's symmetry, so it could miss a gap that needs orbitals or charges to order.", "The remaining notes are on the crystal's structure and ground state.", "r²SCAN leaves the 4f electron of trivalent Ce at the Fermi level, which can make an insulator a metal. A partly filled 4f shell has several states in r²SCAN, and a calculation can end in one that is up to 0.1 eV per atom above the lowest."], "caution": "The crystal's structure or ground state is in some doubt; see the notes after the results.", "structure": {"cell": {"a": 4.148, "c": 8.577}, "sites": [["Ba", "1a", 0, 0, 0], ["Ce", "1b", 0, 0, 0.5], ["Ni", "2d", "1/3", "2/3", 0.2905], ["As", "2d", "1/3", "2/3", 0.7239]], "relaxed_in": "r²SCAN", "starting_structure": "a calculated one from the Alexandria database"}, "values": {"band_gap_eV": 0.0, "sizes_of_the_largest_moments_within_atomic_spheres_μB": {"Ce": 0.94}}, "ground_state": {"method": "r²SCAN", "program": "dft", "energy_above_hull_meV_per_atom": 24, "band_gap_eV": 0.0, "magnetic_order": "antiferromagnetic"}, "notes_on_the_results": {"notes": ["The remaining notes are on the crystal's structure and ground state.", "DFT often gives a metal weak moments that the real one lacks, so this one's may not be real."]}, "run_times": {"this_property": ["HSE06 single point with band energies (12 atoms, 80 k-points, bands at 8 k-points, spin-polarised): 2.5 h on 16 vCPUs (Intel Xeon).", "HSE06 single point with band energies (12 atoms, 80 k-points, bands at 8 k-points, spin-polarised): 20 min on 32 vCPUs (Intel Xeon).", "PBEsol+U single point, 2 runs (12 atoms, 15 k-points, spin-polarised): 12 s to 2.5 min each on 4 vCPUs (Intel Xeon).", "PBEsol+U search for the lowest filling of the orbitals (12 atoms, 15 k-points, spin-polarised, light settings): 73 s on 4 vCPUs (Intel Xeon).", "Together these used 51 vCPU-hours."]}}